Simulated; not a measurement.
{"formula": "SrCa2SnH2", "space_group": "Cmcm", "property": "spin–orbit splittings at the band edges", "method": {"name": "r²SCAN with spin–orbit coupling", "program": "dft", "known_error": "In our tests on 11 semiconductors with no atom heavier than tellurium, r²SCAN's split-off energies were typically 5% under the measured ones (in Carrier and Wei, arXiv:cond-mat/0403409), while its gaps are usually too narrow, and its spin splittings have had only one test against measurement (Sakano et al., arXiv:1205.3005)."}, "notes": ["The bands, and so the gap, were made self-consistent with spin–orbit coupling, with no atom moved.", "The crystal has an inversion, which with time reversal keeps every level twofold, so no band's spins are split."], "caution": "The crystal's structure or ground state is in some doubt; see the notes after the results.", "structure": {"cell": {"a": 8.922, "b": 11.808, "c": 5.355}, "sites": [["Sr", "4c", 0, 0.1191, 0.25], ["Ca", "8g", 0.1996, 0.394, 0.25], ["Sn", "4c", 0, 0.6871, 0.25], ["H", "8e", 0.1595, 0, 0]], "relaxed_in": "r²SCAN", "starting_structure": "a calculated one from the Open Quantum Materials Database"}, "values": {"r²SCAN_gap_without_the_coupling_eV": 0.32, "r²SCAN_gap_with_the_coupling_eV": 0.29, "valence_top_at": "Γ", "conduction_bottom_at": "Γ", "valence_spin_splitting_meV": 0, "valence_spin_splitting_coefficient_α_eV_Å": 0, "conduction_spin_splitting_meV": 0, "conduction_spin_splitting_coefficient_α_eV_Å": 0}, "ground_state": {"method": "r²SCAN", "program": "dft", "energy_above_hull_meV_per_atom": 18, "magnetic_order": "none"}, "notes_on_the_results": {"notes": ["Without the coupling, neither edge is a threefold level that lies clear of the other bands, so no split-off energy is given.", "The remaining notes are on the crystal's structure and ground state.", "In r²SCAN, a gap as narrow as this crystal's is often half the real one, or less."]}, "run_times": {"this_property": ["r²SCAN+SOC single point with band energies (12 atoms, 54 k-points, with a search for the band edges over many further k-points): 12 s on 16 vCPUs (Intel Xeon)."]}}